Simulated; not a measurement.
{"formula": "KLiB2Br8", "space_group": "R-3", "property": "Bader charges", "method": {"name": "r²SCAN+rVV10, with Bader's analysis of the density", "program": "our DFT code", "known_error": "In our tests on over 100 crystals, our DFT code's and VASP's mean charges of an element differed by 0.01 e in the median, and by about 0.3 e at most, in perchlorates, where our DFT code's match a calculation with all the electrons."}, "notes": ["A Bader charge is not an oxidation state: in a salt it's usually smaller, and in an alloy it also counts how the atoms share the space.", "Our own script averages the atoms' charges, and gives any maximum of the density on a bond between two like atoms of a non-metal or metalloid to those atoms.", "The remaining notes are on the crystal's structure and ground state.", "The gap of a halide in r²SCAN+rVV10 is typically 25 to 35% too narrow, by our tests."], "values": {"mean_charges_e": {"K": 0.88, "Li": 0.92, "B": 1.52, "Br": -0.6}, "mean_basin_volumes_Å3": {"K": 22.7, "Li": 4.1, "B": 4.5, "Br": 34.5}}, "structure": {"cell": {"a": 6.285, "c": 27.306}, "sites": [["K", "3a", 0, 0, 0], ["Li", "3b", 0, 0, 0.5], ["B", "6c", 0, 0, 0.2509], ["Br", "6c", 0, 0, 0.3246], ["Br", "18f", 0.0089, 0.3107, 0.7727]], "relaxed_in": "r²SCAN+rVV10", "starting_structure": "a calculated one from the Alexandria database"}, "ground_state": {"method": "r²SCAN+rVV10", "program": "our DFT code", "energy_above_hull_meV_per_atom": 17, "magnetic_order": "none"}, "run_times": {"this_property": ["Our DFT code, r²SCAN+rVV10 single point with Bader charges (12 atoms, 196 k-points): 10 s on 16 vCPUs (Intel Xeon)."]}}